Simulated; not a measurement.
{"formula": "Cu2PdAl", "space_group": "F-43m", "property": "orbital make-up of the electronic states", "method": {"name": "r²SCAN, with Löwdin's projections of the states", "program": "our DFT code", "known_error": "In our tests on 61 crystals, our DFT code and VASP agreed within 0.05 eV on a centre and 1 point on a share nine times in ten, but another choice of orbitals often changes a share by 10 to 60% of itself, and typically moves a centre by 0.1 eV, or by 0.3 for an early metal's d and 0.7 for a metal's p."}, "notes": ["Our DFT code projects the states on free atoms' orbitals, made orthogonal by Löwdin's method, and our own script averages over energy, so counts and shares are approximate.", "A shell's centre is the mean energy of the middle 80% of its filled states, over all its element's atoms, and its marks are the means around their 10% and 90% points. Its count includes its share of the bonds, so a formally empty shell has one too.", "Energies are from the Fermi level, and states are counted down to −12 eV, or −17 for Al 3p. A shell may have gaps between its marks, so its centre is a mean and needn't be a level. Weight in a distant band can pull a mark far out, and the centre too.", "Densities of states are of both spins, and are converged to about 5%, except beside narrow peaks and in dips. Those at the Fermi level are averaged over about 0.1 eV, so beside a steep edge they take in its tail.", "The rest of the states lies in shells that aren't named, such as most elements' outer s, or in no orbital, as between the atoms. Most metals' empty p shells aren't projected on, so their neighbours' counts and shares take in part of that weight."], "structure": {"cell": {"a": 5.916}, "sites": [["Cu", "4a", 0, 0, 0], ["Cu", "4c", 0.25, 0.25, 0.25], ["Pd", "4b", 0.5, 0.5, 0.5], ["Al", "4d", 0.75, 0.75, 0.75]], "relaxed_in": "r²SCAN", "starting_structure": "a calculated one from the Open Quantum Materials Database"}, "values": {"filled_shells": {"Cu 3d": {"electrons_per_atom": 9.8, "centre_eV": -3.14, "lower_mark_eV": -4.7, "upper_mark_eV": -2.0}, "Pd 4d": {"electrons_per_atom": 9.4, "centre_eV": -3.82, "lower_mark_eV": -5.6, "upper_mark_eV": -1.8}, "Al 3p": {"electrons_per_atom": 2.6, "centre_eV": -3.84, "lower_mark_eV": -7.0, "upper_mark_eV": -0.6}}, "states_at_the_fermi_level_per_eV_per_atom": 0.31, "mean_states_per_eV_per_atom_in_ranges_from_the_fermi_level": {"−1.5 to 0 eV": 0.36, "−0.3 to 0 eV": 0.32, "0 to 0.3 eV": 0.3, "0 to 1.5 eV": 0.26}, "shares_at_the_fermi_level_percent": {"Al 3p": 36, "Pd 4d": 17, "Cu 3d": 17, "the rest": 29}, "states_at_the_fermi_level_per_eV_per_atom_of_its_element": {"Cu 3d": 0.1, "Pd 4d": 0.21, "Al 3p": 0.45}}, "ground_state": {"method": "r²SCAN", "program": "our DFT code", "energy_above_hull_meV_per_atom": 74, "magnetic_order": "none"}, "notes_on_the_results": {"notes": ["Within 1.5 eV of the Fermi level the density of states, per eV and atom and averaged over about 0.1 eV, is highest (0.44) at −1.05 eV. Within 1.5 eV of the Fermi level it is lowest (0.21) at the upper end of that range."]}, "run_times": {"this_property": ["Our DFT code, r²SCAN single point with density of states (4 atoms, 10×10×10 k-mesh, 19×19×19 k-mesh for the density of states): 28 s on 4 vCPUs (Intel Xeon)."]}}